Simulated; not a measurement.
{"formula": "Rb2InPuO6", "space_group": "Fm-3m", "property": "band gap", "method": {"name": "HSE06, without phonons or spin–orbit coupling", "program": "dft", "known_error": "We have no test on such magnets, and in our tests on four magnetic dioxides of actinides HSE06 missed the measured gap by 0.3 eV on average."}, "notes": ["Whether the gap is direct is judged in the zone of the magnetic cell, which is twice as large as the crystal's primitive cell and folds its bands.", "Spin–orbit coupling, which is left out, splits a partly filled f shell, and may change this gap markedly.", "The remaining notes are on the crystal's structure and ground state.", "A partly filled 5f shell has several states in r²SCAN, and a calculation can end in one that is up to 0.1 eV per atom above the lowest, with another gap and another ranking of the magnetic orders.", "r²SCAN puts the filled 5f levels of plutonium too high and the empty ones too low, so the real gap may be much wider than r²SCAN's, as it was by 1.5 to 2 eV in our tests of three dioxides.", "r²SCAN can choose the wrong magnetic order, or give one to a crystal that really has none."], "caution": "The crystal's structure or ground state is in some doubt; see the notes after the results.", "values": {"band_gap_eV": 2.61, "gap_type": "indirect, but nearly direct", "least_direct_gap_eV": 2.62, "band_gap_with_spin_orbit_eV": null}, "structure": {"cell": {"a": 8.41}, "sites": [["Rb", "8c", 0.25, 0.25, 0.25], ["In", "4a", 0, 0, 0], ["Pu", "4b", 0.5, 0.5, 0.5], ["O", "24e", 0.2607, 0, 0]], "relaxed_in": "r²SCAN", "starting_structure": "a calculated one from the Alexandria database"}, "ground_state": {"method": "r²SCAN", "program": "dft", "energy_above_hull_meV_per_atom": 31, "band_gap_eV": 1.78, "band_gap_with_spin_orbit_eV": 1.31, "magnetic_order": "antiferromagnetic"}, "notes_on_the_results": {"notes": ["HSE06 with spin–orbit coupling isn't set up here for magnets. The change that the coupling makes in r²SCAN would leave a gap of 2.13 eV, but what it does to this partly filled shell there needn't hold in HSE06.", "The remaining notes are on the crystal's structure and ground state.", "The ground state's moments on plutonium are the spins alone, without the orbital moments that spin–orbit coupling brings. The real moments on plutonium, and their order, may be quite different, or they may vanish."]}, "run_times": {"this_property": ["HSE06 single point with band energies (20 atoms, 32 k-points, bands at 1 k-point, spin-polarised): 5.7 min on 16 vCPUs (Intel Xeon).", "PBEsol+U single point, 2 runs (20 atoms, 8 k-points, spin-polarised): 19 to 20 s each on 4 vCPUs (Intel Xeon).", "PBEsol+U search for the lowest filling of the orbitals (20 atoms, 8 k-points, spin-polarised, light settings): 15 s on 4 vCPUs (Intel Xeon).", "HSE06 single point (20 atoms, 32 k-points, spin-polarised): 3.4 min on 16 vCPUs (Intel Xeon).", "Together these used 2.5 vCPU-hours."]}}